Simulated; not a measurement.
{"formula": "Ba8Ag2Au", "space_group": "C2/m", "property": "relaxed structure and formation energy", "method": {"name": "r²SCAN", "program": "dft", "known_error": "On alloys and other crystals with few anions or none in our tests, it missed measured formation enthalpies by 0.05 eV per atom and volumes by 1.5% on average. Its competing phases and elements may have used any of our builds. Put on one zero, their energies agreed within 0.13 meV per atom in nine of ten, but about one magnetic run in fifty ended in another state."}, "notes": ["The values with spin–orbit coupling rest on a further run, with no atom moved and the spins started along c. All the others leave it out.", "The hull is built from a list of measured and predicted phases of these elements, in the same method. Most of those were relaxed by a learned potential and then loosely by DFT, which in a few left the potential's cell as it was.", "In our tests the cohesive energies of 22 transition metals missed by 0.4 eV per atom on average, and a compound carries its elements' errors in proportion.", "The states at the Fermi level are averaged over about 0.1 eV.", "A label such as Ba1 counts that element's sites, in the structure's order.", "The formation energy is relative to bcc Ba, fcc Ag and fcc Au.", "Our list of phases has no other structure of this formula, so none was compared.", "r²SCAN can give a metal moments that are too large, or that the real one lacks, and can choose the wrong order."], "caution": "Some of these results are doubtful; see the notes after them.", "values": {"formation_energy_eV_per_atom": -0.228, "energy_above_hull_meV_per_atom": 28, "cohesive_energy_eV_per_atom": 2.54, "band_gap_eV": 0.0, "states_at_fermi_level_per_eV_per_atom": 0.84, "unenhanced_sommerfeld_coefficient_mJ_per_K2_per_mol_of_atoms": 1.98, "density_g_per_cm3": 4.38, "volume_Å3_per_atom": 52.12, "magnetic_order": "ferromagnetic", "kind_of_order_is_decided_in_this_method": false, "net_moment_μB_per_formula_unit": 0.56, "formation_energy_with_spin_orbit_eV_per_atom": -0.228, "band_gap_with_spin_orbit_eV": 0.0, "states_at_fermi_level_with_spin_orbit_per_eV_per_atom": 0.86, "dimensions_of_bonding": 3, "is_polar": false, "nearest_neighbours_Å": {"Ba–Au": 3.24, "Ba–Ag": 3.36}, "neighbours": {"Ba1": "1 Au at 3.24 Å and 1 Ag at 3.55 Å (Au–Ba–Ag 167°)", "Ba2": "2 Ag at 3.38 and 3.84 Å and 1 Ba at 4.20 Å", "Ba3": "1 Au at 3.25 Å and 2 Ag at 3.36 and 3.51 Å", "Ag": "7 Ba at 3.36 to 3.84 Å", "Au": "6 Ba (2 at 3.24 and 4 at 3.25 Å) [octahedron, angles 83 to 97°]"}, "lowest_mixture_of_other_formulas": [{"formula": "BaAg", "space_group": "Pnma", "share_of_atoms": 0.364, "formation_energy_eV_per_atom": -0.267, "structure_is_from": "the Materials Project"}, {"formula": "Ba3Au", "space_group": "P6_322", "share_of_atoms": 0.364, "formation_energy_eV_per_atom": -0.436, "structure_is_from": "our own calculations"}, {"formula": "Ba", "share_of_atoms": 0.273}], "energy_above_that_mixture_meV_per_atom": 28}, "structure": {"cell": {"a": 14.754, "b": 10.092, "c": 8.113, "beta": 108.33}, "sites": [["Ba", "4i", 0.126, 0, 0.7376], ["Ba", "4i", 0.4219, 0, 0.2343], ["Ba", "8j", 0.1491, 0.2131, 0.2414], ["Ag", "4i", 0.3077, 0, 0.5362], ["Au", "2a", 0, 0, 0]], "relaxed_in": "r²SCAN", "before_relaxation": {"source": "a calculated one from the Alexandria database", "space_group": "C2/m", "cell": {"a": 14.549, "b": 10.397, "c": 8.028, "beta": 108.05}, "sites": [["Ba", "4i", 0.1302, 0, 0.7365], ["Ba", "4i", 0.4225, 0, 0.2274], ["Ba", "8j", 0.1487, 0.2093, 0.2428], ["Ag", "4i", 0.314, 0, 0.5445], ["Au", "2a", 0, 0, 0]]}}, "notes_on_the_results": {"notes": ["DFT reaches this structure both by itself and after a learned potential has taken the relaxation's first steps. No distortion of lower symmetry was looked for, except any that an order of spins or orbitals brings, so the crystal may be unstable against one.", "The magnetic order is undecided, since the lowest states are too close to rank with confidence."]}, "run_times": {"relaxation_and_ground_state": ["The learned potential PET-MAD, first guess at the structure, which DFT may not use (11 atoms): 17 s on 4 vCPUs (AMD EPYC).", "r²SCAN single point, 4 runs (11 atoms): from 22 s (75 k-points, light settings) to 1.9 min (24 k-points, spin-polarised) on 4 vCPUs (Intel Xeon), summing to 4.3 min.", "r²SCAN single point, 8 runs (spin-polarised, light settings): from 16 s to 4.9 min (both of those: 11 atoms, 75 k-points) on 16 vCPUs, summing to 10 min.", "r²SCAN relaxation, 7 runs (11 atoms): from 11 s (175 k-points, 2 steps) to 14 min (175 k-points, spin-polarised, 6 steps) on 16 vCPUs, summing to 22 min.", "r²SCAN single point with band energies (11 atoms, 175 k-points, bands at 144 k-points, spin-polarised): 59 s on 16 vCPUs (AMD EPYC).", "r²SCAN single point with density of states (11 atoms, 36 k-points, 288-point k-mesh for the density of states, spin-polarised): 72 s on 16 vCPUs (Intel Xeon).", "r²SCAN+SOC single point with density of states (11 atoms, 36 k-points, 288-point k-mesh for the density of states): 1.8 min on 16 vCPUs (AMD EPYC).", "Together these used 9.8 vCPU-hours."]}}